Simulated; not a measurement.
{"formula": "LaMnZn11", "space_group": "C2/m", "property": "electric field gradients and quadrupole couplings", "method": {"name": "r²SCAN", "program": "dft", "known_error": "In our tests on 74 crystals, none a known magnet or with a U, 83 quadrupole couplings lay typically 10% from the measured ones, but small ones can be far off, and in four salts with nearly degenerate d orbitals Fe's Mössbauer splittings were mostly 1.6 to 3 times too large."}, "notes": ["The gradients are for atoms at rest. Vzz is the tensor's principal value of largest size. A coupling is the size of eQVzz/h, for the isotope's tabulated quadrupole moment Q (Stone, IAEA, INDC(NDS)-0833, 2021). A site's number counts its element's sites in the structure's order.", "At La, Zn1, Zn2, Zn3 and Zn4, a coarser mesh of k-points may change the gradient by up to a quarter, or by 0.04 × 10²¹ V/m² where it is small.", "The remaining notes are on the crystal's structure and ground state.", "r²SCAN can give a metal moments that are too large, or that the real one lacks, and can choose the wrong order."], "caution": "Some of these results are doubtful; see the notes after them.", "structure": {"cell": {"a": 5.126, "b": 12.7, "c": 6.845, "beta": 112.08}, "sites": [["La", "2a", 0, 0, 0], ["Mn", "2d", 0, 0.5, 0.5], ["Zn", "2c", 0, 0, 0.5], ["Zn", "4e", 0.25, 0.25, 0], ["Zn", "8j", 0.1137, 0.3854, 0.2273], ["Zn", "8j", 0.1929, 0.1772, 0.3578]], "relaxed_in": "r²SCAN", "starting_structure": "a calculated one from the Alexandria database"}, "values": {"sites": {"La": {"Vzz_1e21_V_per_m2": 6.98, "asymmetry": 0.77, "isotope": "139La", "quadrupole_coupling_size_MHz": 34.8, "highest_NQR_line_MHz": 6.98}, "Mn": {"Vzz_1e21_V_per_m2": -1.68, "asymmetry": 0.16, "Vzz_axis": "towards a neighbouring Zn", "isotope": "55Mn", "quadrupole_coupling_size_MHz": 13.4, "highest_NQR_line_MHz": 4.0}, "Zn1": {"Vzz_1e21_V_per_m2": -3.79, "asymmetry": 0.77, "isotope": "67Zn", "quadrupole_coupling_size_MHz": 11.2, "highest_NQR_line_MHz": 3.07}, "Zn2": {"Vzz_1e21_V_per_m2": 1.64, "asymmetry": 0.48, "isotope": "67Zn", "quadrupole_coupling_size_MHz": 4.83, "highest_NQR_line_MHz": 1.39}, "Zn3": {"Vzz_1e21_V_per_m2": -2.21, "asymmetry": 0.72, "isotope": "67Zn", "quadrupole_coupling_size_MHz": 6.52, "highest_NQR_line_MHz": 1.81}, "Zn4": {"Vzz_1e21_V_per_m2": 3.44, "asymmetry": 0.72, "isotope": "67Zn", "quadrupole_coupling_size_MHz": 10.1, "highest_NQR_line_MHz": 2.81}}}, "ground_state": {"method": "r²SCAN", "program": "dft", "energy_above_hull_meV_per_atom": 45, "magnetic_order": "antiferromagnetic"}, "notes_on_the_results": {"notes": ["At Mn, a coarser mesh of k-points changes the gradient by 6%.", "By Löwdin's projections, Mn's d orbitals hold 5.76 electrons, and dxy + dx²−y² − (dxz + dyz)/2 − dz² is −0.09, with z along the axis of Vzz. These counts move charge from anions to cations, so they compare only between sites with like neighbours, and to about 0.03 electron. A positive imbalance makes Vzz more positive, but uneven p orbitals, which aren't counted, often outweigh it.", "The gradients are those of the magnetic state, whose order, uneven filling of the orbitals or slight distortion can give a site a gradient or an asymmetry that the structure's symmetry forbids. Where it makes a site's atoms differ, the largest is given. Vzz runs from +1.49 to +1.64 at Zn2. An NQR line leaves out the hyperfine field of that order, which would split it.", "The remaining notes are on the crystal's structure and ground state.", "A non-collinear magnetic order, of which none was calculated, is likely to be lower."]}, "run_times": {"this_property": ["r²SCAN single point with electric field gradients, 2 runs (26 atoms, spin-polarised): 2.9 min (144 k-points) and 4.0 min (280 k-points) on 16 vCPUs (AMD EPYC).", "r²SCAN single point (26 atoms, 270 k-points, spin-polarised): 6.3 min on 16 vCPUs (AMD EPYC).", "Together these used 3.5 vCPU-hours."]}}